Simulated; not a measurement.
{"formula": "BaMgAl", "space_group": "I4/mmm", "property": "optical response and colour of a metal", "method": {"name": "r²SCAN", "program": "dft", "known_error": "In our tests on 21 metals, its reflectance near 633 nm missed the measured one by 4 percentage points in the median, but by 19 to 28 in copper, TiN and AuAl₂, and in an earlier test by 38 in VN."}, "notes": ["The spectrum is that of independent particles, without local fields or spin–orbit coupling. The free electrons' damping isn't calculated, but taken as 0.1 eV. The transitions between bands are smeared by 0.1 eV, and their lifetimes, which would smooth peaks and dips, are left out.", "A reflectance is a flat surface's at normal incidence, and the colour is that of its mirror reflection in daylight. They and ε are means over polarisations. The film is free-standing and has that mean ε, and the sunlight is AM1.5G. The sphere is far smaller than the wavelength, and a value for a range is a mean over photon energy. The dip is the lowest clear local minimum from 390 to 750 nm, and its place is only rough.", "The lowest plasmon is taken as the first energy at which ε₁ rises through zero with an ε₂ under 2, or under 5 if that zero is sharp. The strongest peak of energy loss can lie far higher. Over 8 eV ε₁ often grazes zero, so the plasmon can be many eV wide, and another zero could have counted. Its energy hasn't been tested against measurement."], "values": {"unscreened_plasma_energy_of_free_electrons_eV": 3.01, "least_unscreened_plasma_energy_over_polarisations_eV": 1.2, "polarisation_of_plasmon_and_onset": "across c", "lowest_plasmon_eV": 9.77, "interband_onset_eV": null, "reflectance_percent": {"450 nm": 56, "550 nm": 56, "633 nm": 59, "650 nm": 57}, "permittivity_at_633_nm": {"ε1": -4.1, "ε2": 21}, "dip_in_reflectance": {"wavelength_nm": 700, "reflectance_percent": 53}, "interband_ε2": {"0.5 eV": 37, "0.75 eV": 20, "1 eV": 18, "1.25 eV": 27, "1.5 eV": 26, "2 eV": 20, "3 eV": 8.9, "5 eV": 3.6}, "plasmonic_quality_−ε1/ε2_at_633_nm": 0.19, "colour_CIELAB": {"L*": 80, "a*": -1, "b*": 1, "C*": 1}, "sunlight_absorbed_by_an_opaque_piece_percent": 43, "daylight_through_a_10_nm_film_percent": 26, "width_of_hyperbolic_range_eV": 0.0, "absorption_of_a_small_sphere_in_water_um2_per_um3": {"400 to 700 nm": 21, "700 to 1350 nm": 6.0}, "mean_interband_ε2_from_800_to_2500_nm": 24}, "structure": {"cell": {"a": 4.871, "c": 16.195}, "sites": [["Ba", "4e", 0, 0, 0.174], ["Mg", "4c", 0, 0.5, 0], ["Al", "4e", 0, 0, 0.4043]], "relaxed_in": "r²SCAN", "starting_structure": "a calculated one from the Alexandria database"}, "ground_state": {"method": "r²SCAN", "program": "dft", "energy_above_hull_meV_per_atom": 48, "magnetic_order": "none"}, "notes_on_the_results": {"notes": ["The free electrons' plasma energy is 3.01 eV (3.6 across c and 1.2 along c). The plasmon is given for light polarised across c, where the crystal conducts best. That polarisation's ε₁ first rises through zero at 1.02 eV, but with an ε₂ of 16 that is too damped to count as a plasmon. The lowest zero that is sharp, or has little loss, is the plasmon at 9.77 eV.", "Up to 8 eV, the mean ε₂ of the transitions between bands has a local peak of 28 at 1.4 eV. For light polarised across c, the ε₂ of the transitions between bands is already over 1 at 0.3 eV, the lowest energy that is looked at, so no onset is given. A clear window, in which it stays under 1 just above the plasmon, is looked for only where the plasmon lies under 5 eV.", "The absorption of a small sphere of it in water has no strong, clear peak between 0.5 and 5 eV, but rises to 159 μm² per μm³ by 5 eV. The sphere's plasmon needs ε₁ near −3.5 and a small ε₂.", "From 0.3 eV, the lowest energy that is looked at, to 1.02 eV, ε₁ is negative for one polarisation and positive for another, and that is the widest of several such stretches. But to count as hyperbolic it has to be larger in size than ε₂ in both, and no such range is 0.05 eV wide. Within that stretch it comes nearest at 0.64 eV, where ε is −32 + 32i across c and 27 + 21i along c."]}, "run_times": {"this_property": ["r²SCAN single point with independent-particle optics (6 atoms, 392 k-points, 196-point k-mesh for the optics, 86 bands, k·p interpolation between the k-points): 34 s on 4 vCPUs (AMD EPYC)."]}}